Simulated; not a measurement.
{"film": "amorphous In–Ga oxide (In:Ga = 1:1)", "defect": "an oxygen vacancy", "method": "Plane-wave PAW DFT in VASP 6.6.1, with the potentials In_d, Ga_d_GW, Zn, O and H, at 450 eV, in a periodic amorphous cell of about 72 metal atoms, made self-consistent at the one k-point (¼, ¼, ¼). Each run begins with a rough one in PBEsol, which in a charged cell gives a BRMIX warning, as it starts from neutral atoms. Every run is a single point at a structure that r²SCAN relaxed in our DFT code, in a cell that a learned potential had quenched. A defect's structure is a minimum from a search about one site. It needn't be the lowest there, nor its charge the stable one. The cell has one defect for about 100 O, and a uniform background cancels any charge. Its O are matched to the perfect film's by the least movement, which also names any vacant site, and a distance from the defect is from the nearest of that site and its H. r²SCAN and LAK are meta-GGAs, and HSE06 is a screened hybrid. A shift is a core electron's binding energy, as XPS sees it, less its element's mean in the perfect cell. An initial-state shift has no hole, and is that of the depth of r²SCAN's 1s level, for the metals too. A shift with the hole comes from the cost in total energy of taking an electron from one atom's O 1s, In 3d, Ga 2p or Zn 2p shell and out of the cell, while the valence electrons relax, without spin, and the atoms and the other core electrons are held. That cost less the 1s level's depth is set against its mean over eight O, or two atoms of that metal, drawn at random from the perfect cell, and the difference is added to the initial-state shift. A defect's cell is aligned with the perfect one on the levels of the half of the atoms that lie furthest from the defect. The atoms described are any hydroxyl's O, the nearest metal to any H on metal and, where electrons are trapped, the nearby metal or pair of metals whose spheres gain most s electrons in r²SCAN. Beside an H, those must also match the metals that hold the electrons in our DFT code. If that leaves no O or no metal, the most changed one is added, which is that within 4 Å whose 1s level the defect moves most, up or down. In, Ga and Zn count as bonded to O within 2.65, 2.35 and 2.5 Å, and to H within 2.45, 2.2 and 2.25, and H to O within 1.3.", "film's_making": "The film is modelled by 8 cubic, periodic and stoichiometric cells of 180 atoms, with no surface and no hydrogen of their own. A learned potential cooled each from a melt, at 10 K/ps from 1,900 to 700 K, at no pressure. r²SCAN relaxed the cells to zero pressure, though a cube keeps a shear stress of about 1 GPa, and aged them: it put a vacancy (neutral, and +2) or a proton at each O, or a hydride beside each metal atom, relaxed, undid that and relaxed again, and kept any form that was over 0.04 eV lower with no O–O or metal–metal bond. A wider search can still find lower ones. A sputtered or ALD film isn't made so, and its structure may differ.", "known_errors": "An initial-state shift can have the wrong sign beside a defect: in our first 450 or so defects, r²SCAN's hole added 0.4 to 1.0 eV at a hydroxyl, and took 0.3 to 1.0 eV from a metal with trapped electrons, 0.2 ± 0.1 from a hydride's metal and 0.1 ± 0.2 from an O beside a vacancy. Beside a charged defect that was alone, with no free carriers, the shifts would be roughly 0.2 eV higher for each positive charge and lower for each negative one, which can be 100% of them, and that isn't added. The few drawn atoms leave the zero of the shifts with a hole unsure by about 0.04 eV, or 8% of a shift of 0.5 eV. In five defects' cells, a cutoff of 600 eV or four k-points moved r²SCAN's shifts by at most 0.01 eV, or 2% of their mean size. Between gases, such shifts were within about 5% of those of PySCF with all electrons, though each metal had only two or three gases. No larger cell was tried, and no second code has repeated a film.", "lab_check": "Against hydroxyls' measured O 1s shifts in eight crystalline hydroxides and oxyhydroxides, r²SCAN's were 14% (0.16 eV) off on average, mostly too small, which passes our bar of 25%. LAK's and HSE06's were 12% off. In amorphous InGaZnO₄, ZnGa₂O₄ and ZnAl₂O₄, seven separations of O 1s from a metal's line, less the same in that metal's own oxide, were 92% (0.23 eV) off in r²SCAN, which misses that bar, though the sources themselves scatter by 0.1 to 0.3 eV. The shifts of metal–metal bonds in GaSe and InSe had the right sign and were 33% too small, but are too few for a test. No shift at a vacancy or a hydride was checked.", "series": "XPS shifts: oxygen vacancies in amorphous In–Ga oxide (In:Ga = 1:1)", "cell": {"name": "cell 2, site 133, from a later search", "atoms_with_no_defect": "In36 Ga36 O108", "side_Å": 13.21, "film's_density_g/cm³": 6.02}, "charge": "+2", "metals_about_the_vacant_site_in_the_perfect_film": "InGa3", "atoms_within_4_Å_of_the_defect_or_described_below,_by_their_numbers_in_this_cell,_xyz_in_Å": "the vacant site: 0.00 0.00 0.00; O 164: -0.06 1.76 1.27; O 134: -1.63 -1.00 1.06; Ga 61: 2.06 -0.84 0.24; Ga 59: 1.01 2.04 -0.24; Ga 37: -1.79 -1.11 -0.92; O 73: 0.96 1.19 -1.90; O 156: 1.54 -1.28 -1.45; O 136: 1.27 -1.42 1.80; In 10: -0.25 -0.20 2.64; O 141: 2.51 1.00 0.42; O 137: -1.20 -0.63 -2.64; Ga 41: -0.70 1.15 -2.71; O 142: -3.17 0.15 -0.76; In 2: -3.17 0.45 1.45; O 144: -1.88 -2.89 -0.82; Ga 47: 2.30 0.03 -2.74; O 86: -1.83 2.40 -2.08; O 121: 0.59 3.67 -0.92; O 138: -2.03 0.77 3.20", "about_this_form": ["The perfect film here is a lower form of the cell, to which the search for this defect led, though the drawn atoms are the first form's."], "atoms": [{"line": "O 1s of atom 134", "is": "the most changed O within 4 Å", "neighbours_(and_how_many_O_each_metal_has)": "Ga at 2.00 Å (4 O), In at 2.15 Å (5 O), In at 2.24 Å (6 O), In at 2.39 Å (6 O)", "from_the_defect_Å": 2.19, "in_the_perfect_film": "In at 2.09 Å (5 O), In at 2.13 Å (6 O), Ga at 2.19 Å (5 O), In at 2.23 Å (6 O)", "moved_from_there_Å": 0.45, "initial-state_shift_in_r²SCAN_eV": 0.53, "of_which_the_change_from_the_perfect_film_eV": 0.84, "shift_with_the_hole_eV": {"r²SCAN": 0.22, "LAK": 0.23, "HSE06": 0.24}}, {"line": "Ga 2p of atom 37", "is": "the most changed metal within 4 Å", "neighbours": "O at 1.79, 1.87, 1.87 and 2.00 Å; nearest metal In at 3.01 Å", "from_the_defect_Å": 2.3, "in_the_perfect_film": "O at 1.83, 1.89, 1.92, 2.00 and 2.19 Å; nearest metal Ga at 3.02 Å", "moved_from_there_Å": 0.41, "initial-state_shift_in_r²SCAN_eV": 0.52, "of_which_the_change_from_the_perfect_film_eV": 0.63, "shift_with_the_hole_eV": {"r²SCAN": 0.47, "LAK": 0.46, "HSE06": 0.52}}], "other_atoms_within_4_Å": {"columns": "the atom (and its neighbours), its distance from the defect in Å, its initial-state shift in r²SCAN, and the change in that from the perfect film, in eV", "rows": ["O 164 (InGa2) 2.17 0.47 0.80", "Ga 61 (4 O, was 5 O) 2.23 0.51 0.48", "Ga 59 (4 O, was 5 O) 2.29 0.59 0.49", "O 73 (Ga3) 2.44 0.51 0.54", "O 156 (InGa2) 2.47 0.03 0.51", "O 136 (InGa2) 2.62 0.99 0.49", "In 10 (6 O) 2.66 0.52 0.35", "O 141 (Ga3) 2.73 1.18 0.65", "O 137 (InGa2, was In2Ga2) 2.97 0.75 0.45", "Ga 41 (4 O) 3.03 0.25 0.25", "O 142 (In2Ga2) 3.26 0.43 0.29", "In 2 (5 O) 3.51 0.57 0.31", "O 144 (In2Ga) 3.55 -0.15 0.28", "Ga 47 (5 O) 3.58 0.19 0.30", "O 86 (In2Ga) 3.66 0.13 0.18", "O 121 (InGa2) 3.83 -0.07 0.19", "O 138 (In2Ga) 3.86 0.27 0.36"]}, "initial-state_shifts_in_r²SCAN_of_the_cell's_107_O": {"mean_change_from_the_perfect_film_of_the_12_within_4_Å_eV": 0.46, "greatest_eV": {"here": 1.18, "at_the_same_sites_in_the_perfect_film": 0.95}, "number_over_+0.8_eV": {"here": 5, "at_the_same_sites_in_the_perfect_film": 3}}, "rough_addition_to_the_shifts_beside_the_defect_if_it_were_alone,_with_no_background_or_free_carriers,_as_a_point_charge_in_the_film's_calculated_static_permittivity_eV": 0.39, "mean_seconds_for_one_hole_on_16_vCPUs,_with_the_last_two_starting_from_r²SCAN's_orbitals": {"the start in PBEsol": 233, "r²SCAN": 360, "LAK": 506, "HSE06": 2700}, "run_times": ["r²SCAN ground state, with core levels and field gradients, in VASP, 2 runs (179 to 180 atoms): 497 to 1,084 s each on 16 vCPUs (AMD EPYC).", "single points with a core hole in r²SCAN, then LAK, then HSE06, in VASP, 2 runs (179 atoms): 3,369 to 4,232 s each on 16 vCPUs (AMD EPYC, Intel Xeon).", "LAK ground state, with core levels and field gradients, in VASP (179 atoms): 795 s on 16 vCPUs (Intel Xeon).", "HSE06 ground state, with core levels and field gradients, in VASP (179 atoms): 3,221 s on 16 vCPUs (Intel Xeon)."]}